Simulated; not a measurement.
{"material": "ZrO2 with Ba on 3.12% of the cation sites and compensating vacancies on 1.56% of the O sites, as a (111) film at +2% biaxial strain", "wanted": "its permittivity, stiffness and piezoelectric constants", "series": ["Fluorite oxides with 1 Ba on cation sites and 1 anion vacancy, in a cell of 32 formula units, as a (111) film at +2% strain: the host changes", "ZrO2 with 1 X on cation sites and 1 anion vacancy, in a cell of 32 formula units, as a (111) film at +2% strain: the element X changes", "ZrO2 with 1 Ba on cation sites and 1 anion vacancy, in a cell of 32 formula units, as a (111) film: the strain changes", "ZrO2 with n Ba on cation sites and n anion vacancies, in a cell of 32 formula units, as a (111) film at +2% strain: the number n changes"], "method": "Plane-wave PAW DFT in our DFT code, at 0 K, in a neutral periodic cell of 32 formula units, Zr31BaO63, with a smooth cutoff centred at 570 eV (510 in HSE06). Structures were searched with the learned potential PET-MAD, and relaxed on the forces of r²SCAN+rVV10. The cations are in one fixed quasi-random arrangement. Vacancies and guest anions are on the lowest sites that a search of each stress-free phase found. The search for the tetragonal phase leans against forms in which Hf and Zr lose their eighth bond, so such a form can lie lower. The film is a bulk cell with no surfaces, whose plane is held at this strain from the same composition's stress-free polar phase (positive is tensile). It can stretch and shear out of that plane. The other phases are clamped to that plane, each in the lowest of the orientations that fit it best. One that wasn't found may last in an orientation that fits less well. Values in r²SCAN, PBEsol and LDA are each relaxed again in that functional, on its own lattice. Gaps are between the last filled and the first empty level on four k-points that include Γ, after a search for lower electronic states, and HSE06's are on the r²SCAN+rVV10 structures. Optical permittivities and Born charges are by perturbation theory, on k-points that our DFT code refines. The ions' harmonic response, the stiffness and the Berry phases are by finite differences on the k-point (¼, ¼, ¼).", "definitions": "Permittivities are relative and at fixed strain, stiffnesses are at fixed field, and piezoelectric constants are the proper ones. All are those of one domain, with no part from moving walls, hopping defects or a change of phase. Axes 1, 2 and 3 are x, y and z, which lie along or near each cell's a, b and c. In the polar phase a is the long axis, and c points along the polarisation as counted from the fluorite structure. The tetragonal phase has a cell like the fluorite's, and its fourfold axis is that of its largest shift, which is usually a. d33f is along the normal of the film, with the plane across it clamped. A mean is a third of the trace. Stiffnesses are the slopes of the stress in the strained state, and C13 is that of σ3. The effective polar frequency is that at which one vibration with all the Born charges' strength would give the ions' part of the permittivity. The shifts are means along axis 3, for a field or a strain along it, and linearity is tested only there. Coordinations are Hoppe's effective ones.", "known_errors": ["Mean errors of r²SCAN+rVV10 against measurements at room temperature, with marks that were set beforehand: monoclinic and polar fluorites' static permittivity, 17% on 4 values (mark 25%); bulk yttria-stabilised zirconia's static permittivity, 21% on 4 values (mark 20%) and 44% on 1 change with doping, which misses; doped tetragonal and cubic films' static permittivity, 41% on 6 values (mark 25%), which misses; yttria-stabilised zirconia's optical permittivity, 9% on 1 value (mark 10%).", "For HfO2 and its alloys alone, the sizes were off by these amounts: static permittivity −31 to +145% (8 values).", "For ZrO2 and its alloys alone, the sizes were off by these amounts: static permittivity −11 to +27% (6 values); optical permittivity +9% (1 value).", "Laboratories differ by up to about half on these permittivities. Stiffnesses, piezoelectric constants, strained films and uncompensated vacancies weren't checked against measurements.", "Against denser k-meshes, in one or two doped cells, the semilocal permittivities, stiffnesses and e33 moved by 0.2% at most, and the shears' e by under 2%, but the one k-point splits tetragonal HfO2's two equal principal values by up to 6%.", "In 16 polar cells VASP, along our DFT code's patterns of shifts, differed on average by 2.9% in the ions' part of ε33, 3.7% in e33 and 0.6% in C33.", "In 3 doped hafnias, the standard deviation between two or three quasi-random arrangements was 0 to 2% in the monoclinic phase's mean static permittivity, 1 to 5% in the polar one's, 18 to 39% in the tetragonal one's and 7 to 43% in e33.", "In 5 doped zirconias, the standard deviation between two or three quasi-random arrangements was 0 to 1% in the monoclinic phase's mean static permittivity, 1 to 10% in the polar one's, 2 to 7% in the tetragonal one's and 3 to 32% in e33."], "doubts": ["Some of these results are doubtful; see the notes after them."], "phases": {"polar orthorhombic (Pca2₁)": {"mean_static_permittivity": {"r²SCAN+rVV10": 27.9, "r²SCAN": 29.1, "PBEsol": 29.4, "LDA": 27.2}, "static_permittivity_normal_to_the_film": {"r²SCAN+rVV10": 26.5, "r²SCAN": 27.6, "PBEsol": 28.0, "LDA": 26.0}, "static_permittivity_11_22_33": {"r²SCAN+rVV10": [23.1, 29.3, 31.3], "r²SCAN": [23.5, 31.0, 32.8], "PBEsol": [24.6, 31.5, 32.2], "LDA": [23.1, 28.8, 29.7]}, "mean_optical_permittivity": {"r²SCAN+rVV10": 5.01, "r²SCAN": 4.98, "PBEsol": 5.46, "LDA": 5.45}, "e33_C_per_m2": {"r²SCAN+rVV10": -1.51, "r²SCAN": -1.5, "PBEsol": -1.43, "LDA": -1.51}, "e31_C_per_m2": {"r²SCAN+rVV10": -2.41, "r²SCAN": -2.96, "PBEsol": -2.26, "LDA": -1.56}, "e32_C_per_m2": {"r²SCAN+rVV10": -2.2, "r²SCAN": -2.29, "PBEsol": -2.08, "LDA": -1.9}, "e15_C_per_m2": {"r²SCAN+rVV10": -0.44, "r²SCAN": -0.55, "PBEsol": -0.46, "LDA": -0.29}, "e24_C_per_m2": {"r²SCAN+rVV10": 0.62, "r²SCAN": 0.57, "PBEsol": 0.66, "LDA": 0.71}, "d33f_pm_per_V": {"r²SCAN+rVV10": -1.57, "r²SCAN": -1.91, "PBEsol": -1.3, "LDA": -0.74}, "C11_C22_C33_GPa": {"r²SCAN+rVV10": [283, 337, 344], "r²SCAN": [244, 333, 340], "PBEsol": [278, 328, 333], "LDA": [327, 348, 349]}, "C23_C13_C12_GPa": {"r²SCAN+rVV10": [105, 76, 98], "r²SCAN": [102, 60, 82], "PBEsol": [104, 78, 100], "LDA": [113, 100, 124]}, "C44_C55_C66_GPa": {"r²SCAN+rVV10": [77, 64, 95], "r²SCAN": [74, 54, 88], "PBEsol": [72, 59, 90], "LDA": [77, 70, 100]}, "gap_eV": {"r²SCAN+rVV10": 4.2, "r²SCAN": 4.22, "PBEsol": 3.69, "LDA": 3.69, "HSE06": 5.28}, "lattice_constants_A": {"r²SCAN+rVV10": [5.339, 5.104, 5.141], "r²SCAN": [5.356, 5.117, 5.155], "PBEsol": [5.321, 5.094, 5.127], "LDA": [5.274, 5.059, 5.086]}, "what_explains_them_in_r²SCAN+rVV10": {"angles_deg": [91.5, 91.4, 91.3], "volume_per_cation_site_A3": 34.99, "density_g_per_cm3": 5.893, "by_element": {"Ba": {"coordination": 7.0, "bond_A": 2.613, "bader_charge_e": 1.54, "mean_born_charge_e": 2.84, "shift_against_O_pm_per_MV_per_cm": 0.8, "shift_against_O_pm_per_percent_of_strain": -2.29}, "Zr": {"coordination": 6.5, "bond_A": 2.15, "bader_charge_e": 2.69, "mean_born_charge_e": 5.35, "shift_against_O_pm_per_MV_per_cm": 1.14, "shift_against_O_pm_per_percent_of_strain": -1.13}, "O": {"coordination": 3.3, "bond_A": 2.151, "bader_charge_e": -1.35, "mean_born_charge_e": -2.68}}, "mean_stress_in_the_plane_GPa": 5.7, "anions'_mean_polar_shift_A": 0.266, "vacancies'_and_guest_anions'_sites": [{"what": "anion vacancy", "bonded_sites": ["Ba", "Zr", "Zr"], "nearest_dopant_A": 2.0}], "effective_polar_frequency_per_cm": 279, "ions'_part_of_the_permittivity_33": {"linear": 26.3, "between fields of ±1 MV/cm": 26.4}, "with_the_ions_clamped": {"e33_C_per_m2": 0.6, "C33_GPa": 395}, "ions'_part_of_e33_C_per_m2": {"linear": -2.11, "between strains of ±0.5%": -2.11}}}, "tetragonal (P4₂/nmc)": {"orientation": "It has its fourfold axis at about 55° to the film's normal.", "mean_static_permittivity": {"r²SCAN+rVV10": 37.2, "r²SCAN": 36.4, "PBEsol": 42.4, "LDA": 39.7}, "static_permittivity_normal_to_the_film": {"r²SCAN+rVV10": 28.8, "r²SCAN": 28.9, "PBEsol": 32.8, "LDA": 41.0}, "static_permittivity's_principal_values": {"r²SCAN+rVV10": [23.3, 32.1, 56.3], "r²SCAN": [22.7, 33.4, 53.1], "PBEsol": [25.6, 34.1, 67.5], "LDA": [25.6, 33.8, 59.5]}, "mean_optical_permittivity": {"r²SCAN+rVV10": 5.03, "r²SCAN": 4.99, "PBEsol": 5.49, "LDA": 5.48}, "gap_eV": {"r²SCAN+rVV10": 4.02, "r²SCAN": 4.03, "PBEsol": 3.54, "LDA": 3.53, "HSE06": 5.14}, "lattice_constants_A": {"r²SCAN+rVV10": [5.238, 5.133, 5.156], "r²SCAN": [5.266, 5.141, 5.167], "PBEsol": [5.217, 5.121, 5.144], "LDA": [5.164, 5.087, 5.106]}, "share_of_Hf_and_Zr_with_eight_bonds_of_those_that_vacancies_allow": {"r²SCAN+rVV10": 0.41, "r²SCAN": 0.33, "PBEsol": 0.37, "LDA": 0.44}, "what_explains_them_in_r²SCAN+rVV10": {"angles_deg": [91.0, 92.4, 92.1], "volume_per_cation_site_A3": 34.6, "density_g_per_cm3": 5.959, "by_element": {"Ba": {"coordination": 8.0, "bond_A": 2.628, "bader_charge_e": 1.54, "mean_born_charge_e": 2.79, "shift_against_O_pm_per_MV_per_cm": 1.09}, "Zr": {"coordination": 6.5, "bond_A": 2.153, "bader_charge_e": 2.69, "mean_born_charge_e": 5.37, "shift_against_O_pm_per_MV_per_cm": 1.57}, "O": {"coordination": 3.3, "bond_A": 2.157, "bader_charge_e": -1.35, "mean_born_charge_e": -2.69}}, "mean_stress_in_the_plane_GPa": 3.7, "anions'_mean_tetragonal_shift_along_a_b_c_A": [0.26, 0.03, 0.04], "vacancies'_and_guest_anions'_sites": [{"what": "anion vacancy", "bonded_sites": ["Ba", "Zr", "Zr", "Zr"], "nearest_dopant_A": 2.1}], "effective_polar_frequency_per_cm": 236, "ions'_part_of_the_permittivity_33": {"linear": 37.4, "between fields of ±1 MV/cm": 37.7}}}, "monoclinic (P2₁/c)": {"orientation": "It has its long axis (when stress-free) at about 55° to the film's normal, its twofold axis at about 55° to the film's normal and the normal within its obtuse angle.", "mean_static_permittivity": {"r²SCAN+rVV10": 21.4, "r²SCAN": 21.9, "PBEsol": 22.3, "LDA": 20.9}, "static_permittivity_normal_to_the_film": {"r²SCAN+rVV10": 22.6, "r²SCAN": 23.0, "PBEsol": 23.3, "LDA": 21.8}, "static_permittivity's_principal_values": {"r²SCAN+rVV10": [18.3, 22.6, 23.3], "r²SCAN": [18.3, 23.4, 23.9], "PBEsol": [18.7, 23.7, 24.4], "LDA": [18.0, 22.0, 22.8]}, "mean_optical_permittivity": {"r²SCAN+rVV10": 5.0, "r²SCAN": 4.97, "PBEsol": 5.44, "LDA": 5.44}, "gap_eV": {"r²SCAN+rVV10": 4.25, "r²SCAN": 4.25, "PBEsol": 3.7, "LDA": 3.69, "HSE06": 5.32}, "lattice_constants_A": {"r²SCAN+rVV10": [5.157, 5.351, 4.987], "r²SCAN": [5.178, 5.362, 5.0], "PBEsol": [5.144, 5.343, 4.972], "LDA": [5.095, 5.307, 4.934]}, "what_explains_them_in_r²SCAN+rVV10": {"angles_deg": [90.3, 95.4, 90.6], "volume_per_cation_site_A3": 34.25, "density_g_per_cm3": 6.019, "by_element": {"Ba": {"coordination": 6.3, "bond_A": 2.585, "bader_charge_e": 1.53, "mean_born_charge_e": 2.91, "shift_against_O_pm_per_MV_per_cm": 0.69}, "Zr": {"coordination": 6.6, "bond_A": 2.138, "bader_charge_e": 2.67, "mean_born_charge_e": 5.3, "shift_against_O_pm_per_MV_per_cm": 0.62}, "O": {"coordination": 3.3, "bond_A": 2.136, "bader_charge_e": -1.34, "mean_born_charge_e": -2.65}}, "mean_stress_in_the_plane_GPa": -1.7, "vacancies'_and_guest_anions'_sites": [{"what": "anion vacancy", "bonded_sites": ["Ba", "Zr", "Zr"], "nearest_dopant_A": 2.1}], "effective_polar_frequency_per_cm": 333, "ions'_part_of_the_permittivity_33": {"linear": 17.4, "between fields of ±1 MV/cm": 17.4}}}}, "changes": {"from": "ZrO2 with Ba on 3.12% of the cation sites and compensating vacancies on 1.56% of the O sites, as a (111) film at 0% biaxial strain", "the polar phase's static permittivity normal to the film": {"r²SCAN+rVV10": 1.0, "r²SCAN": 1.2, "PBEsol": 1.1, "LDA": 1.0, "methods_agree_on_the_sign": "yes"}, "the polar phase's e33, in C/m²": {"r²SCAN+rVV10": 0.14, "r²SCAN": -0.06, "PBEsol": 0.13, "LDA": 0.35, "methods_agree_on_the_sign": "no"}, "the polar phase's d33 with its plane clamped, in pm/V": {"r²SCAN+rVV10": 1.33, "r²SCAN": 1.26, "PBEsol": 1.49, "LDA": 1.72, "methods_agree_on_the_sign": "yes"}, "the tetragonal phase's static permittivity normal to the film, with its fourfold axis at about 55° to the film's normal": {"r²SCAN+rVV10": -23.7, "r²SCAN": -26.9, "PBEsol": -20.3, "LDA": -3.8, "methods_agree_on_the_sign": "yes"}}, "r²SCAN+rVV10_structure_of_the_polar_phase": {"cell_A": [[10.675, -0.12, -0.145], [-0.119, 10.207, -0.145], [-0.119, -0.12, 10.28]], "fractional_positions": {"Ba": "0.0091 0.0275 0.0131", "Zr": "0.9811 0.9880 0.5008; 0.0121 0.7598 0.7539; 0.0132 0.7539 0.2461; 0.9818 0.4837 0.9968; 0.9809 0.4961 0.5041; 0.0151 0.2613 0.7394; 0.0059 0.2681 0.2687; 0.7669 0.9906 0.7501; 0.7622 0.9912 0.2522; 0.7413 0.7608 0.0016; 0.7343 0.7580 0.5010; 0.7635 0.4919 0.7514; 0.7640 0.4953 0.2484; 0.7275 0.2561 0.9997; 0.7297 0.2539 0.4991; 0.4874 0.9849 0.9986; 0.4820 0.9865 0.5012; 0.5162 0.7550 0.7486; 0.5135 0.7555 0.2479; 0.4892 0.4926 0.9992; 0.4828 0.4895 0.4975; 0.5138 0.2551 0.7459; 0.5110 0.2561 0.2490; 0.2645 0.9865 0.7539; 0.2640 0.9893 0.2554; 0.2387 0.7522 0.9994; 0.2313 0.7568 0.5011; 0.2663 0.4964 0.7457; 0.2627 0.4914 0.2464; 0.2526 0.2620 0.9872; 0.2356 0.2535 0.4978", "O": "0.8609 0.8549 0.8700; 0.8846 0.8569 0.6250; 0.8592 0.8590 0.3790; 0.8779 0.8453 0.1339; 0.9321 0.5903 0.8265; 0.8166 0.5939 0.5751; 0.9301 0.5920 0.3281; 0.8169 0.5866 0.0716; 0.8587 0.3540 0.8742; 0.8842 0.3603 0.6234; 0.8594 0.3575 0.3756; 0.8894 0.3534 0.1261; 0.9250 0.1002 0.7907; 0.8110 0.0873 0.5570; 0.9331 0.0906 0.3139; 0.7957 0.1004 0.0823; 0.6139 0.8910 0.8762; 0.6337 0.8910 0.6242; 0.6091 0.8901 0.3752; 0.6343 0.8921 0.1243; 0.6805 0.6548 0.8221; 0.5674 0.6558 0.5720; 0.6799 0.6557 0.3226; 0.5707 0.6573 0.0745; 0.6107 0.3917 0.8732; 0.6347 0.3902 0.6244; 0.6096 0.3917 0.3748; 0.6354 0.3908 0.1248; 0.6745 0.1535 0.8227; 0.5655 0.1551 0.5732; 0.6749 0.1568 0.3220; 0.5516 0.1596 0.0714; 0.3676 0.8541 0.8756; 0.3839 0.8584 0.6273; 0.3602 0.8547 0.3764; 0.3906 0.8615 0.1256; 0.4326 0.5950 0.8265; 0.3188 0.5947 0.5749; 0.4293 0.5902 0.3216; 0.3191 0.5875 0.0737; 0.3663 0.3607 0.8663; 0.3867 0.3571 0.6191; 0.3570 0.3570 0.3686; 0.3893 0.3600 0.1199; 0.4240 0.0972 0.8310; 0.3154 0.0919 0.5749; 0.4278 0.0931 0.3270; 0.2890 0.0904 0.0747; 0.1280 0.8794 0.8701; 0.1317 0.8952 0.6234; 0.1093 0.8892 0.3766; 0.1492 0.8662 0.1366; 0.1790 0.6481 0.8257; 0.0686 0.6577 0.5789; 0.1814 0.6505 0.3293; 0.0743 0.6371 0.0823; 0.1155 0.3879 0.8774; 0.1376 0.3917 0.6235; 0.1110 0.3977 0.3785; 0.1339 0.3489 0.1244; 0.1732 0.1505 0.8278; 0.0653 0.1628 0.5617; 0.1738 0.1544 0.3190"}}, "notes_on_the_results": {"doubts": ["In every method the tetragonal cell has distorted with the cell's own period, and only 33 to 44% of the Hf and Zr that could have eight bonds keep them. That can halve its permittivity."]}, "run_times": ["one phase's search with PET-MAD, and its r²SCAN+rVV10 relaxations in our DFT code, 3 runs (95 atoms): 400 to 775 s each on 4 vCPUs (AMD EPYC).", "one phase's search with PET-MAD, and its r²SCAN+rVV10 relaxations in our DFT code, 3 runs (95 atoms): 798 to 1,360 s each on 8 vCPUs (AMD EPYC).", "one phase's r²SCAN+rVV10 relaxations in our DFT code as a clamped film, with starts and steps from PET-MAD, 3 runs (95 atoms): 125 to 520 s each on 8 vCPUs (AMD EPYC, AMD EPYC 9755, Intel Xeon).", "r²SCAN+rVV10 relaxations and responses to fields and strains, for 3 phases, in our DFT code (95 atoms): 3,687 s on 16 vCPUs (Intel Xeon).", "the phases relaxed again in r²SCAN, in our DFT code, with steps from PET-MAD (95 atoms): 256 s on 8 vCPUs (AMD EPYC 9755).", "r²SCAN relaxations and responses to fields and strains, for 3 phases, in our DFT code (95 atoms): 1,208 s on 16 vCPUs (AMD EPYC).", "the phases relaxed again in PBEsol, in our DFT code, with steps from PET-MAD (95 atoms): 166 s on 8 vCPUs (AMD EPYC 9755).", "PBEsol relaxations and responses to fields and strains, for 3 phases, in our DFT code (95 atoms): 1,099 s on 16 vCPUs (Intel Xeon).", "the phases relaxed again in LDA, in our DFT code, with steps from PET-MAD (95 atoms): 218 s on 8 vCPUs (Intel Xeon).", "LDA relaxations and responses to fields and strains, for 3 phases, in our DFT code (95 atoms): 1,140 s on 16 vCPUs (Intel Xeon).", "HSE06 single points in our DFT code, with a search for lower electronic states (95 atoms): 1,686 s on 16 vCPUs (Intel Xeon)."]}